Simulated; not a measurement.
{"formula": "Ti4SnC2", "space_group": "R-3m", "property": "orbital make-up of the electronic states", "method": {"name": "r²SCAN, with Löwdin's projections of the states", "program": "our DFT code", "known_error": "In our tests on 61 crystals, our DFT code and VASP agreed within 0.05 eV on a centre and 1 point on a share nine times in ten, but another choice of orbitals often changes a share by 10 to 60% of itself, and typically moves a centre by 0.1 eV, or by 0.3 for an early metal's d and 0.7 for a metal's p."}, "notes": ["Our DFT code projects the states on free atoms' orbitals, made orthogonal by Löwdin's method, and our own script averages over energy, so counts and shares are approximate.", "A shell's centre is the mean energy of the middle 80% of its filled states, over all its element's atoms, and its marks are the means around their 10% and 90% points. Its count includes its share of the bonds, so a formally empty shell has one too.", "Energies are from the Fermi level, and states are counted down to −17 eV. A shell may have gaps between its marks, so its centre is a mean and needn't be a level. Weight in a distant band can pull a mark far out, and the centre too.", "Densities of states are of both spins, and are converged to about 5%, except beside narrow peaks and in dips. Those at the Fermi level are averaged over about 0.1 eV, so beside a steep edge they take in its tail.", "The rest of the states lies in shells that aren't named, such as most elements' outer s, or in no orbital, as between the atoms. Most metals' empty p shells aren't projected on, so their neighbours' counts and shares take in part of that weight.", "These states are calculated without spin–orbit coupling, which would split Sn 5p."], "caution": "The crystal's structure or ground state is in some doubt; see the notes after the results.", "values": {"filled_shells": {"Ti 3d": {"electrons_per_atom": 2.8, "centre_eV": -2.28, "lower_mark_eV": -6.3, "upper_mark_eV": -0.4}, "Sn 5s": {"electrons_per_atom": 1.4, "centre_eV": -7.8, "lower_mark_eV": -10.9, "upper_mark_eV": -3.2}, "Sn 5p": {"electrons_per_atom": 2.9, "centre_eV": null, "lower_mark_eV": null, "upper_mark_eV": -1.4}, "C 2p": {"electrons_per_atom": 3.4, "centre_eV": -3.61, "lower_mark_eV": -4.9, "upper_mark_eV": -2.6}}, "states_at_the_fermi_level_per_eV_per_atom": 0.46, "mean_states_per_eV_per_atom_in_ranges_from_the_fermi_level": {"−1.5 to 0 eV": 0.6, "−0.3 to 0 eV": 0.43, "0 to 0.3 eV": 0.55, "0 to 1.5 eV": 0.73}, "shares_at_the_fermi_level_percent": {"Ti 3d": 82, "Sn 5p": 4, "C 2p": 4, "Sn 5s": 1, "the rest": 9}, "states_at_the_fermi_level_per_eV_per_atom_of_its_element": {"Ti 3d": 0.66, "Sn 5s": 0.019, "Sn 5p": 0.14, "C 2p": 0.059}}, "structure": {"cell": {"a": 3.126, "c": 35.395}, "sites": [["Ti", "6c", 0, 0, 0.1308], ["Ti", "6c", 0, 0, 0.2662], ["Sn", "3a", 0, 0, 0], ["C", "6c", 0, 0, 0.4312]], "relaxed_in": "r²SCAN", "starting_structure": "a calculated one from the Alexandria database"}, "ground_state": {"method": "r²SCAN", "program": "our DFT code", "energy_above_hull_meV_per_atom": 71, "magnetic_order": "ferromagnetic", "kind_of_order_is_decided_in_this_method": false}, "notes_on_the_results": {"notes": ["Part of Sn 5p lies far down, among the s bands, which pull its lower mark down to −8.5 eV, and can pull its centre too, which comes out at −3.66 eV, so neither is given as a value.", "Within 1.5 eV of the Fermi level the density of states, per eV and atom and averaged over about 0.1 eV, is highest (1.17) at +0.70 eV. It stays above half of that from +0.18 to +1.13 eV. Within 1.5 eV of the Fermi level it is lowest (0.39) at −0.20 eV.", "The remaining notes are on the crystal's structure and ground state.", "The magnetic order is undecided, since the lowest states are too close to rank with confidence. DFT often gives a metal weak moments that the real one lacks, so this one's may not be real."]}, "run_times": {"this_property": ["Our DFT code, r²SCAN single point with density of states (7 atoms, 13×13×13 k-mesh, 24×24×24 k-mesh for the density of states, spin-polarised): 74 s on 16 vCPUs (AMD EPYC)."]}}